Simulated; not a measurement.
{"series": "Responses to fields and strains: Hf0.5Zr0.5O2 with 2 X on cation sites and 1 anion vacancy, in a cell of 32 formula units, stress-free", "what_changes": "the element X", "about": "These values are gathered from the members' own records, and the series may have further members that aren't given here. A pair of members is compared in the methods that have both. The methods disagree on it if two put it in opposite orders, each by more than any stated margin, and it's otherwise too close to tell if one is within that margin. Signs are counted likewise. A percentage is null where the mean size is within the margin. Agreement between methods doesn't show that they're right.", "quantities": [{"quantity": "the polar phase's mean static permittivity", "methods_and_checks": ["DFT, for one domain at 0 K, from structures that the learned potential PET-MAD proposed. Each functional has its own relaxations. Against measurements, the static permittivity of stress-free cells in r²SCAN+rVV10 had errors of −31 to +145% (8 values) in HfO2 and its alloys and −11 to +27% (6 values) in ZrO2 and its alloys."], "members": [{"member": "Al", "r²SCAN+rVV10": 25.3, "r²SCAN": 25.8, "PBEsol": 26.8, "LDA": 25.5, "HSE06": 24.8}, {"member": "Y", "r²SCAN+rVV10": 22.9, "r²SCAN": 23.6, "PBEsol": 24.2, "LDA": 22.8, "HSE06": 22.7}, {"member": "La", "r²SCAN+rVV10": 23.9, "r²SCAN": 24.7, "PBEsol": 25.2, "LDA": 23.7, "HSE06": 23.8}, {"member": "Gd", "r²SCAN+rVV10": 23.1, "r²SCAN": 23.8, "PBEsol": 24.4, "LDA": 23.0, "HSE06": 23.0}, {"member": "Ga", "r²SCAN+rVV10": 24.6, "r²SCAN": 25.3, "PBEsol": 25.9, "LDA": 24.8, "HSE06": 24.3}, {"member": "Sc", "r²SCAN+rVV10": 22.7, "r²SCAN": 23.4, "PBEsol": 24.0, "LDA": 22.6, "HSE06": 22.4}, {"member": "B", "r²SCAN+rVV10": 22.5, "r²SCAN": 23.4, "PBEsol": 24.0, "LDA": 22.7, "HSE06": 22.7}, {"member": "Sm", "r²SCAN+rVV10": 23.3, "r²SCAN": 24.0, "PBEsol": 24.6, "LDA": 23.2, "HSE06": 23.1}, {"member": "Dy", "r²SCAN+rVV10": 22.9, "r²SCAN": 23.7, "PBEsol": 24.2, "LDA": 22.9, "HSE06": 22.8}, {"member": "Er", "r²SCAN+rVV10": 22.8, "r²SCAN": 23.5, "PBEsol": 24.1, "LDA": 22.7, "HSE06": 22.6}, {"member": "Yb", "r²SCAN+rVV10": 22.6, "r²SCAN": 23.3, "PBEsol": 23.9, "LDA": 22.6, "HSE06": 22.5}, {"member": "Lu", "r²SCAN+rVV10": 22.6, "r²SCAN": 23.3, "PBEsol": 23.9, "LDA": 22.5, "HSE06": 22.4}, {"member": "Sb", "r²SCAN+rVV10": 24.1, "r²SCAN": 24.9, "PBEsol": 25.4, "LDA": 23.9, "HSE06": 24.0}, {"member": "Cr", "r²SCAN+rVV10": 22.4, "r²SCAN": 23.1, "PBEsol": 23.8, "LDA": 22.6, "HSE06": 22.2}, {"member": "Fe", "r²SCAN+rVV10": 24.1, "r²SCAN": 24.6, "PBEsol": 25.9, "LDA": 24.6, "HSE06": 23.3}, {"member": "Pr", "r²SCAN+rVV10": 23.6, "r²SCAN": 24.4, "PBEsol": 24.9, "LDA": 23.4, "HSE06": 23.5}, {"member": "Eu", "r²SCAN+rVV10": 23.2, "r²SCAN": 23.9, "PBEsol": 24.5, "LDA": 23.1, "HSE06": 23.1}, {"member": "Tb", "r²SCAN+rVV10": 23.0, "r²SCAN": 23.8, "PBEsol": 24.3, "LDA": 22.9, "HSE06": 22.9}, {"member": "Ho", "r²SCAN+rVV10": 22.8, "r²SCAN": 23.6, "PBEsol": 24.1, "LDA": 22.8, "HSE06": 22.7}, {"member": "Tm", "r²SCAN+rVV10": 22.7, "r²SCAN": 23.4, "PBEsol": 24.0, "LDA": 22.7, "HSE06": 22.6}], "agreement": {"margin": 0.2, "all methods": {"on_each_member's_sign": {"agree": 20, "disagree": 0}, "on_each_pair's_order": {"agree": 125, "disagree": 2}}, "r²SCAN against r²SCAN+rVV10": {"on_each_member's_sign": {"agree": 20, "disagree": 0}, "on_each_pair's_order": {"agree": 138, "disagree": 0, "too_close_to_tell": 52}, "mean_difference": 0.72, "mean_absolute_difference_as_percent_of_the_mean_size": 3.1, "mean_absolute_difference_in_changes_between_members_as_percent_of_their_mean_size": 11.4}, "PBEsol against r²SCAN+rVV10": {"on_each_member's_sign": {"agree": 20, "disagree": 0}, "on_each_pair's_order": {"agree": 138, "disagree": 0, "too_close_to_tell": 52}, "mean_difference": 1.35, "mean_absolute_difference_as_percent_of_the_mean_size": 5.8, "mean_absolute_difference_in_changes_between_members_as_percent_of_their_mean_size": 10.7}, "LDA against r²SCAN+rVV10": {"on_each_member's_sign": {"agree": 20, "disagree": 0}, "on_each_pair's_order": {"agree": 129, "disagree": 0, "too_close_to_tell": 61}, "mean_difference": -0.005, "mean_absolute_difference_as_percent_of_the_mean_size": 0.6, "mean_absolute_difference_in_changes_between_members_as_percent_of_their_mean_size": 22.3}, "HSE06 against r²SCAN+rVV10": {"on_each_member's_sign": {"agree": 20, "disagree": 0}, "on_each_pair's_order": {"agree": 134, "disagree": 0, "too_close_to_tell": 56}, "mean_difference": -0.185, "mean_absolute_difference_as_percent_of_the_mean_size": 0.9, "mean_absolute_difference_in_changes_between_members_as_percent_of_their_mean_size": 21.8}}}, {"quantity": "the polar phase's e33, in C/m²", "methods_and_checks": ["DFT, for one domain at 0 K, from structures that the learned potential PET-MAD proposed. Each functional has its own relaxations. Signs are for an axis along the polarisation, as counted from the fluorite structure. This quantity wasn't checked against measurements in HfO2 or ZrO2."], "members": [{"member": "Al", "r²SCAN+rVV10": -1.37, "r²SCAN": -1.15, "PBEsol": -1.39, "LDA": -1.49, "HSE06": -1.12}, {"member": "Y", "r²SCAN+rVV10": -1.43, "r²SCAN": -1.25, "PBEsol": -1.32, "LDA": -1.52, "HSE06": -1.19}, {"member": "La", "r²SCAN+rVV10": -1.54, "r²SCAN": -1.38, "PBEsol": -1.46, "LDA": -1.66, "HSE06": -1.36}, {"member": "Gd", "r²SCAN+rVV10": -1.52, "r²SCAN": -1.34, "PBEsol": -1.4, "LDA": -1.6, "HSE06": -1.27}, {"member": "Ga", "r²SCAN+rVV10": -1.24, "r²SCAN": -1.14, "PBEsol": -1.18, "LDA": -1.24, "HSE06": -1.14}, {"member": "Sc", "r²SCAN+rVV10": -1.32, "r²SCAN": -1.17, "PBEsol": -1.26, "LDA": -1.43, "HSE06": -1.15}, {"member": "B", "r²SCAN+rVV10": -1.21, "r²SCAN": -1.16, "PBEsol": -1.19, "LDA": -1.29, "HSE06": -1.21}, {"member": "Sm", "r²SCAN+rVV10": -1.57, "r²SCAN": -1.39, "PBEsol": -1.46, "LDA": -1.67, "HSE06": -1.32}, {"member": "Dy", "r²SCAN+rVV10": -1.46, "r²SCAN": -1.28, "PBEsol": -1.35, "LDA": -1.54, "HSE06": -1.22}, {"member": "Er", "r²SCAN+rVV10": -1.41, "r²SCAN": -1.23, "PBEsol": -1.31, "LDA": -1.5, "HSE06": -1.19}, {"member": "Yb", "r²SCAN+rVV10": -1.37, "r²SCAN": -1.2, "PBEsol": -1.28, "LDA": -1.46, "HSE06": -1.16}, {"member": "Lu", "r²SCAN+rVV10": -1.35, "r²SCAN": -1.18, "PBEsol": -1.26, "LDA": -1.44, "HSE06": -1.15}, {"member": "Sb", "r²SCAN+rVV10": -1.31, "r²SCAN": -1.16, "PBEsol": -1.27, "LDA": -1.45, "HSE06": -1.12}, {"member": "Cr", "r²SCAN+rVV10": -1.6, "r²SCAN": -1.49, "PBEsol": -1.5, "LDA": -1.65, "HSE06": -1.47}, {"member": "Fe", "r²SCAN+rVV10": -1.75, "r²SCAN": -1.56, "PBEsol": -1.74, "LDA": -1.91, "HSE06": -1.47}, {"member": "Pr", "r²SCAN+rVV10": -1.6, "r²SCAN": -1.43, "PBEsol": -1.51, "LDA": -1.72, "HSE06": -1.38}, {"member": "Eu", "r²SCAN+rVV10": -1.55, "r²SCAN": -1.37, "PBEsol": -1.43, "LDA": -1.64, "HSE06": -1.3}, {"member": "Tb", "r²SCAN+rVV10": -1.49, "r²SCAN": -1.31, "PBEsol": -1.37, "LDA": -1.57, "HSE06": -1.25}, {"member": "Ho", "r²SCAN+rVV10": -1.43, "r²SCAN": -1.26, "PBEsol": -1.33, "LDA": -1.52, "HSE06": -1.2}, {"member": "Tm", "r²SCAN+rVV10": -1.39, "r²SCAN": -1.22, "PBEsol": -1.3, "LDA": -1.48, "HSE06": -1.17}], "agreement": {"margin": 0.015, "all methods": {"on_each_member's_sign": {"agree": 20, "disagree": 0}, "on_each_pair's_order": {"agree": 146, "disagree": 24, "too_close_to_tell": 20}}, "r²SCAN against r²SCAN+rVV10": {"on_each_member's_sign": {"agree": 20, "disagree": 0}, "on_each_pair's_order": {"agree": 174, "disagree": 3, "too_close_to_tell": 13}, "mean_difference": 0.162, "mean_absolute_difference_as_percent_of_the_mean_size": 11.2, "mean_absolute_difference_in_changes_between_members_as_percent_of_their_mean_size": 23.3}, "PBEsol against r²SCAN+rVV10": {"on_each_member's_sign": {"agree": 20, "disagree": 0}, "on_each_pair's_order": {"agree": 171, "disagree": 6, "too_close_to_tell": 13}, "mean_difference": 0.08, "mean_absolute_difference_as_percent_of_the_mean_size": 5.7, "mean_absolute_difference_in_changes_between_members_as_percent_of_their_mean_size": 27.7}, "LDA against r²SCAN+rVV10": {"on_each_member's_sign": {"agree": 20, "disagree": 0}, "on_each_pair's_order": {"agree": 175, "disagree": 2, "too_close_to_tell": 13}, "mean_difference": -0.0935, "mean_absolute_difference_as_percent_of_the_mean_size": 6.5, "mean_absolute_difference_in_changes_between_members_as_percent_of_their_mean_size": 22.0}, "HSE06 against r²SCAN+rVV10": {"on_each_member's_sign": {"agree": 20, "disagree": 0}, "on_each_pair's_order": {"agree": 159, "disagree": 14, "too_close_to_tell": 17}, "mean_difference": 0.204, "mean_absolute_difference_as_percent_of_the_mean_size": 14.1, "mean_absolute_difference_in_changes_between_members_as_percent_of_their_mean_size": 42.1}}}, {"quantity": "the polar phase's d33 with its plane clamped, in pm/V", "methods_and_checks": ["DFT, for one domain at 0 K, from structures that the learned potential PET-MAD proposed. Each functional has its own relaxations. Signs are for an axis along the polarisation, as counted from the fluorite structure. This quantity wasn't checked against measurements in HfO2 or ZrO2."], "members": [{"member": "Al", "r²SCAN+rVV10": -3.8, "r²SCAN": -3.04, "PBEsol": -4.26, "LDA": -4.21, "HSE06": -2.89}, {"member": "Y", "r²SCAN+rVV10": -3.8, "r²SCAN": -3.29, "PBEsol": -3.64, "LDA": -4.03, "HSE06": -3.03}, {"member": "La", "r²SCAN+rVV10": -4.36, "r²SCAN": -3.9, "PBEsol": -4.28, "LDA": -4.71, "HSE06": -3.69}, {"member": "Gd", "r²SCAN+rVV10": -4.16, "r²SCAN": -3.61, "PBEsol": -3.93, "LDA": -4.36, "HSE06": -3.31}, {"member": "Ga", "r²SCAN+rVV10": -3.2, "r²SCAN": -2.96, "PBEsol": -3.17, "LDA": -3.18, "HSE06": -2.9}, {"member": "Sc", "r²SCAN+rVV10": -3.36, "r²SCAN": -2.98, "PBEsol": -3.34, "LDA": -3.65, "HSE06": -2.86}, {"member": "B", "note": "Its own record lists a doubt. The polar phase's softest strain has a modulus of 59 GPa in r²SCAN+rVV10, 46 GPa in r²SCAN, 52 GPa in PBEsol, 65 GPa in LDA and 24 GPa in HSE06, so the constants d that involve it are uncertain.", "r²SCAN+rVV10": -3.23, "r²SCAN": -3.13, "PBEsol": -3.31, "LDA": -3.43, "HSE06": -3.21}, {"member": "Sm", "r²SCAN+rVV10": -4.37, "r²SCAN": -3.8, "PBEsol": -4.15, "LDA": -4.62, "HSE06": -3.48}, {"member": "Dy", "r²SCAN+rVV10": -3.93, "r²SCAN": -3.4, "PBEsol": -3.74, "LDA": -4.14, "HSE06": -3.15}, {"member": "Er", "r²SCAN+rVV10": -3.74, "r²SCAN": -3.24, "PBEsol": -3.59, "LDA": -3.96, "HSE06": -3.02}, {"member": "Yb", "r²SCAN+rVV10": -3.59, "r²SCAN": -3.12, "PBEsol": -3.48, "LDA": -3.83, "HSE06": -2.92}, {"member": "Lu", "r²SCAN+rVV10": -3.51, "r²SCAN": -3.06, "PBEsol": -3.42, "LDA": -3.76, "HSE06": -2.9}, {"member": "Sb", "r²SCAN+rVV10": -3.63, "r²SCAN": -3.2, "PBEsol": -3.65, "LDA": -4.04, "HSE06": -3.02}, {"member": "Cr", "r²SCAN+rVV10": -4.33, "r²SCAN": -4.04, "PBEsol": -4.24, "LDA": -4.46, "HSE06": -3.9}, {"member": "Fe", "r²SCAN+rVV10": -4.7, "r²SCAN": -4.15, "PBEsol": -4.88, "LDA": -5.14, "HSE06": -3.8}, {"member": "Pr", "r²SCAN+rVV10": -4.53, "r²SCAN": -4.01, "PBEsol": -4.4, "LDA": -4.87, "HSE06": -3.72}, {"member": "Eu", "r²SCAN+rVV10": -4.29, "r²SCAN": -3.72, "PBEsol": -4.05, "LDA": -4.5, "HSE06": -3.4}, {"member": "Tb", "r²SCAN+rVV10": -4.04, "r²SCAN": -3.5, "PBEsol": -3.83, "LDA": -4.24, "HSE06": -3.23}, {"member": "Ho", "r²SCAN+rVV10": -3.82, "r²SCAN": -3.31, "PBEsol": -3.66, "LDA": -4.05, "HSE06": -3.08}, {"member": "Tm", "r²SCAN+rVV10": -3.66, "r²SCAN": -3.18, "PBEsol": -3.54, "LDA": -3.89, "HSE06": -2.97}], "agreement": {"margin": 0.05, "all methods": {"on_each_member's_sign": {"agree": 20, "disagree": 0}, "on_each_pair's_order": {"agree": 141, "disagree": 26, "too_close_to_tell": 23}}, "r²SCAN against r²SCAN+rVV10": {"on_each_member's_sign": {"agree": 20, "disagree": 0}, "on_each_pair's_order": {"agree": 166, "disagree": 7, "too_close_to_tell": 17}, "mean_difference": 0.471, "mean_absolute_difference_as_percent_of_the_mean_size": 12.1, "mean_absolute_difference_in_changes_between_members_as_percent_of_their_mean_size": 28.6}, "PBEsol against r²SCAN+rVV10": {"on_each_member's_sign": {"agree": 20, "disagree": 0}, "on_each_pair's_order": {"agree": 167, "disagree": 6, "too_close_to_tell": 17}, "mean_difference": 0.0745, "mean_absolute_difference_as_percent_of_the_mean_size": 3.8, "mean_absolute_difference_in_changes_between_members_as_percent_of_their_mean_size": 33.0}, "LDA against r²SCAN+rVV10": {"on_each_member's_sign": {"agree": 20, "disagree": 0}, "on_each_pair's_order": {"agree": 175, "disagree": 2, "too_close_to_tell": 13}, "mean_difference": -0.251, "mean_absolute_difference_as_percent_of_the_mean_size": 6.5, "mean_absolute_difference_in_changes_between_members_as_percent_of_their_mean_size": 22.1}, "HSE06 against r²SCAN+rVV10": {"on_each_member's_sign": {"agree": 20, "disagree": 0}, "on_each_pair's_order": {"agree": 149, "disagree": 15, "too_close_to_tell": 26}, "mean_difference": 0.678, "mean_absolute_difference_as_percent_of_the_mean_size": 17.4, "mean_absolute_difference_in_changes_between_members_as_percent_of_their_mean_size": 47.1}}}, {"quantity": "the tetragonal phase's mean static permittivity", "methods_and_checks": ["DFT, for one domain at 0 K, from structures that the learned potential PET-MAD proposed. Each functional has its own relaxations. Against measurements, the static permittivity of stress-free cells in r²SCAN+rVV10 had errors of −31 to +145% (8 values) in HfO2 and its alloys and −11 to +27% (6 values) in ZrO2 and its alloys."], "members": [{"member": "Al", "note": "In r²SCAN+rVV10, r²SCAN and HSE06 the tetragonal cell has distorted with the cell's own period, and only 42 to 76% of the Hf and Zr that could have eight bonds keep them. That can halve its permittivity. The other methods are in a less distorted form. In r²SCAN+rVV10 the tetragonal cell would deform if it were wholly free, so its permittivity is only that of a held cell. The other methods weren't tested for that. The tetragonal phase's ions don't respond linearly to fields of ±1 MV/cm in r²SCAN+rVV10, so its linear values may hold only for much smaller ones. The tetragonal phase's atoms moved further after its cell was relaxed, which leaves a stress of 0.9 GPa in r²SCAN.", "PBEsol": 50.3, "LDA": 41.6, "HSE06": 31.3}, {"member": "Y", "r²SCAN+rVV10": 46.2, "r²SCAN": 59.1, "PBEsol": 49.0, "LDA": 38.3, "HSE06": 50.1}, {"member": "La", "note": "In r²SCAN+rVV10, r²SCAN, PBEsol and HSE06 the tetragonal cell has distorted with the cell's own period, and only 46 to 61% of the Hf and Zr that could have eight bonds keep them. That can halve its permittivity. The other methods are in a less distorted form. The tetragonal phase's atoms moved further after its cell was relaxed, which leaves a stress of 0.4 GPa in r²SCAN+rVV10.", "r²SCAN+rVV10": 47.2, "r²SCAN": 49.9, "PBEsol": 52.3, "LDA": 61.1, "HSE06": 45.2}, {"member": "Gd", "note": "In r²SCAN+rVV10, r²SCAN and HSE06 the tetragonal cell has distorted with the cell's own period, and only 53 to 76% of the Hf and Zr that could have eight bonds keep them. That can halve its permittivity. The other methods are in a less distorted form. In r²SCAN+rVV10 the tetragonal cell would deform if it were wholly free, so its permittivity is only that of a held cell. The other methods weren't tested for that. The tetragonal phase's atoms moved further after its cell was relaxed, which leaves a stress of 0.5 GPa in r²SCAN+rVV10.", "PBEsol": 52.4, "LDA": 42.6, "HSE06": 35.6}, {"member": "Ga", "note": "In r²SCAN and HSE06 the tetragonal cell has distorted with the cell's own period, and only 57 to 69% of the Hf and Zr that could have eight bonds keep them. That can halve its permittivity. The other methods are in a less distorted form. The tetragonal phase's ions don't respond linearly to fields of ±1 MV/cm in r²SCAN+rVV10, so its linear values may hold only for much smaller ones.", "r²SCAN+rVV10": 54.2, "r²SCAN": 41.8, "PBEsol": 54.4, "LDA": 39.5, "HSE06": 42.9}, {"member": "Sc", "r²SCAN+rVV10": 57.0, "r²SCAN": 81.7, "PBEsol": 62.0, "LDA": 43.6, "HSE06": 62.4}, {"member": "B", "note": "In every method the tetragonal cell has distorted with the cell's own period, and only 27 to 46% of the Hf and Zr that could have eight bonds keep them. That can halve its permittivity.", "r²SCAN+rVV10": 27.5, "r²SCAN": 28.3, "PBEsol": 29.7, "LDA": 33.6, "HSE06": 27.5}, {"member": "Sm", "note": "In r²SCAN+rVV10, r²SCAN, PBEsol and HSE06 the tetragonal cell has distorted with the cell's own period, and only 50 to 57% of the Hf and Zr that could have eight bonds keep them. That can halve its permittivity. The other methods are in a less distorted form.", "r²SCAN+rVV10": 36.8, "r²SCAN": 38.2, "PBEsol": 38.6, "LDA": 43.1, "HSE06": 35.4}, {"member": "Dy", "r²SCAN+rVV10": 46.9, "r²SCAN": 60.6, "PBEsol": 49.4, "LDA": 38.5, "HSE06": 51.2}, {"member": "Er", "r²SCAN+rVV10": 46.4, "r²SCAN": 59.1, "PBEsol": 49.3, "LDA": 38.6, "HSE06": 50.3}, {"member": "Yb", "r²SCAN+rVV10": 46.4, "r²SCAN": 58.7, "PBEsol": 49.3, "LDA": 38.7, "HSE06": 49.9}, {"member": "Lu", "r²SCAN": 59.0, "PBEsol": 49.8, "LDA": 39.0, "HSE06": 50.1}, {"member": "Sb", "note": "In every method the tetragonal cell has distorted with the cell's own period, and only 50 to 53% of the Hf and Zr that could have eight bonds keep them. That can halve its permittivity.", "r²SCAN+rVV10": 36.7, "r²SCAN": 37.7, "PBEsol": 38.6, "LDA": 35.3, "HSE06": 34.2}, {"member": "Cr", "note": "In every method the tetragonal cell has distorted with the cell's own period, and only 50 to 61% of the Hf and Zr that could have eight bonds keep them. That can halve its permittivity.", "r²SCAN+rVV10": 35.6, "r²SCAN": 36.2, "PBEsol": 35.5, "LDA": 35.2, "HSE06": 33.5}, {"member": "Fe", "note": "In HSE06 the tetragonal cell has distorted with the cell's own period, and only 65% of the Hf and Zr that could have eight bonds keep them. That can halve its permittivity. The other methods are in a less distorted form. In r²SCAN+rVV10 the tetragonal cell would deform if it were wholly free, so its permittivity is only that of a held cell. The other methods weren't tested for that. The tetragonal phase's ions don't respond linearly to fields of ±1 MV/cm in r²SCAN+rVV10, so its linear values may hold only for much smaller ones.", "PBEsol": 50.3, "LDA": 48.8, "HSE06": 36.2}, {"member": "Pr", "note": "In every method the tetragonal cell has distorted with the cell's own period, and only 69 to 72% of the Hf and Zr that could have eight bonds keep them. That can halve its permittivity.", "r²SCAN+rVV10": 53.0, "PBEsol": 52.8, "LDA": 42.7}, {"member": "Eu", "note": "In r²SCAN and HSE06 the tetragonal cell has distorted with the cell's own period, and only 50% of the Hf and Zr that could have eight bonds keep them. That can halve its permittivity. The other methods are in a less distorted form.", "r²SCAN+rVV10": 41.9, "r²SCAN": 40.5, "PBEsol": 45.2, "LDA": 59.0, "HSE06": 37.0}, {"member": "Tb", "r²SCAN+rVV10": 47.2, "r²SCAN": 62.1, "PBEsol": 49.4, "LDA": 38.5, "HSE06": 52.0}, {"member": "Ho", "r²SCAN+rVV10": 46.5, "r²SCAN": 59.8, "PBEsol": 49.3, "LDA": 38.5, "HSE06": 50.7}, {"member": "Tm", "r²SCAN+rVV10": 46.4, "r²SCAN": 58.9, "PBEsol": 49.2, "LDA": 38.6, "HSE06": 50.0}]}, {"quantity": "the monoclinic phase's mean static permittivity", "methods_and_checks": ["DFT, for one domain at 0 K, from structures that the learned potential PET-MAD proposed. Each functional has its own relaxations. Against measurements, the static permittivity of stress-free cells in r²SCAN+rVV10 had errors of −31 to +145% (8 values) in HfO2 and its alloys and −11 to +27% (6 values) in ZrO2 and its alloys."], "members": [{"member": "Al", "r²SCAN+rVV10": 18.0, "r²SCAN": 18.3, "PBEsol": 18.9, "LDA": 18.1, "HSE06": 17.7}, {"member": "Y", "r²SCAN+rVV10": 18.1, "r²SCAN": 18.5, "PBEsol": 19.0, "LDA": 18.0, "HSE06": 17.8}, {"member": "La", "r²SCAN+rVV10": 19.3, "r²SCAN": 19.7, "PBEsol": 20.2, "LDA": 19.1, "HSE06": 19.0}, {"member": "Gd", "r²SCAN+rVV10": 18.2, "r²SCAN": 18.7, "PBEsol": 19.1, "LDA": 18.2, "HSE06": 18.0}, {"member": "Ga", "r²SCAN+rVV10": 18.4, "r²SCAN": 18.6, "PBEsol": 19.3, "LDA": 18.4, "HSE06": 17.9}, {"member": "Sc", "r²SCAN+rVV10": 18.2, "r²SCAN": 18.6, "PBEsol": 19.1, "LDA": 18.1, "HSE06": 17.9}, {"member": "B", "r²SCAN+rVV10": 17.5, "r²SCAN": 18.0, "PBEsol": 18.4, "LDA": 17.5, "HSE06": 17.4}, {"member": "Sm", "r²SCAN+rVV10": 18.4, "r²SCAN": 18.8, "PBEsol": 19.3, "LDA": 18.3, "HSE06": 18.1}, {"member": "Dy", "r²SCAN+rVV10": 18.1, "r²SCAN": 18.5, "PBEsol": 19.0, "LDA": 18.1, "HSE06": 17.9}, {"member": "Er", "r²SCAN+rVV10": 18.1, "r²SCAN": 18.5, "PBEsol": 19.0, "LDA": 18.0, "HSE06": 17.8}, {"member": "Yb", "r²SCAN+rVV10": 18.2, "r²SCAN": 18.6, "PBEsol": 19.1, "LDA": 18.1, "HSE06": 18.0}, {"member": "Lu", "r²SCAN+rVV10": 18.2, "r²SCAN": 18.6, "PBEsol": 19.1, "LDA": 18.1, "HSE06": 17.9}, {"member": "Sb", "r²SCAN+rVV10": 19.7, "r²SCAN": 19.9, "PBEsol": 20.6, "LDA": 19.6, "HSE06": 19.0}, {"member": "Cr", "r²SCAN+rVV10": 18.2, "r²SCAN": 18.5, "PBEsol": 19.5, "LDA": 18.3, "HSE06": 17.8}, {"member": "Fe", "r²SCAN+rVV10": 18.8, "r²SCAN": 19.2, "PBEsol": 20.0, "LDA": 19.1, "HSE06": 18.3}, {"member": "Pr", "r²SCAN+rVV10": 18.7, "r²SCAN": 19.2, "PBEsol": 19.6, "LDA": 18.6, "HSE06": 18.5}, {"member": "Eu", "r²SCAN+rVV10": 18.4, "r²SCAN": 18.8, "PBEsol": 19.3, "LDA": 18.3, "HSE06": 18.1}, {"member": "Tb", "r²SCAN+rVV10": 18.2, "r²SCAN": 18.6, "PBEsol": 19.1, "LDA": 18.1, "HSE06": 17.9}, {"member": "Ho", "r²SCAN+rVV10": 18.1, "r²SCAN": 18.5, "PBEsol": 19.0, "LDA": 18.0, "HSE06": 17.8}, {"member": "Tm", "r²SCAN+rVV10": 18.0, "r²SCAN": 18.4, "PBEsol": 18.9, "LDA": 18.0, "HSE06": 17.8}], "agreement": {"margin": 0.2, "all methods": {"on_each_member's_sign": {"agree": 20, "disagree": 0}, "on_each_pair's_order": {"agree": 86, "disagree": 0, "too_close_to_tell": 104}}, "r²SCAN against r²SCAN+rVV10": {"on_each_member's_sign": {"agree": 20, "disagree": 0}, "on_each_pair's_order": {"agree": 96, "disagree": 0, "too_close_to_tell": 94}, "mean_difference": 0.385, "mean_absolute_difference_as_percent_of_the_mean_size": 2.1, "mean_absolute_difference_in_changes_between_members_as_percent_of_their_mean_size": 16.4}, "PBEsol against r²SCAN+rVV10": {"on_each_member's_sign": {"agree": 20, "disagree": 0}, "on_each_pair's_order": {"agree": 100, "disagree": 0, "too_close_to_tell": 90}, "mean_difference": 0.935, "mean_absolute_difference_as_percent_of_the_mean_size": 5.1, "mean_absolute_difference_in_changes_between_members_as_percent_of_their_mean_size": 13.8}, "LDA against r²SCAN+rVV10": {"on_each_member's_sign": {"agree": 20, "disagree": 0}, "on_each_pair's_order": {"agree": 96, "disagree": 0, "too_close_to_tell": 94}, "mean_difference": -0.04, "mean_absolute_difference_as_percent_of_the_mean_size": 0.5, "mean_absolute_difference_in_changes_between_members_as_percent_of_their_mean_size": 22.2}, "HSE06 against r²SCAN+rVV10": {"on_each_member's_sign": {"agree": 20, "disagree": 0}, "on_each_pair's_order": {"agree": 91, "disagree": 0, "too_close_to_tell": 99}, "mean_difference": -0.31, "mean_absolute_difference_as_percent_of_the_mean_size": 1.7, "mean_absolute_difference_in_changes_between_members_as_percent_of_their_mean_size": 27.9}}}]}